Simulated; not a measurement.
{"formula": "CdSiSb2", "space_group": "I-42d", "property": "point defect", "of": {"defect": "In on Cd's site"}, "method": {"name": "HSE06 supercell at one k-point, with the atoms held where r²SCAN+rVV10 left them after a search in PBEsol, and corrected for its size", "program": "VASP 6.6.1, with our DFT code for the band gap and the permittivities, and pydefect 0.10.1 for the correction"}, "notes": ["Charges from +1 to −3 were calculated, in a supercell of 48 atoms whose images lie 11.6 Å apart. There, at one mean-value k-point, away from Γ, VASP relaxed 18 defect structures with PBEsol, and then, with r²SCAN+rVV10, the best at each charge that the defect held. A relaxation stops, often at its first step in the second functional, once it is predicted to gain under 4 meV more in the first or 8 meV in the second, and that gain is counted. One that runs out of steps may have up to 50 meV left. The size correction (after Kumagai and Oba) uses a static permittivity of 16.0.", "Only the nearest neighbours are listed, so longer bonds may be left out.", "A shallow level's depth isn't the hybrid's own, since the model takes its mass and permittivity from the study in r²SCAN.", "The remaining notes are on the crystal's structure and ground state.", "Without spin–orbit coupling, a narrow gap in r²SCAN+rVV10 of a compound of Sb, Te, Hg or Tl can be too wide as well as too narrow.", "With spin–orbit coupling a gap in r²SCAN+rVV10 is usually too narrow, so it needn't be nearer the real one than the gap without."], "structure": {"cell": {"a": 6.318, "c": 11.984}, "sites": [["Cd", "4a", 0, 0, 0], ["Si", "4b", 0, 0, 0.5], ["Sb", "8d", 0.2788, 0.25, 0.125]], "relaxed_in": "r²SCAN+rVV10", "starting_structure": "a calculated one from the Alexandria database"}, "values": {"host_band_gap_eV": 0.94, "stable_charges": [1, 0], "transition_levels": [{"charges": "+1/0", "above_valence_band_eV": 0.94, "below_conduction_band_eV": 0.0, "kind": "shallow donor"}]}, "ground_state": {"method": "r²SCAN+rVV10", "program": "our DFT code", "energy_above_hull_meV_per_atom": 79, "magnetic_order": "none"}, "notes_on_the_results": {"notes": ["VASP then ran HSE06 on three of the defect's structures and on the perfect cell, with the atoms held. Those are the states that were stable in r²SCAN or might become so, and the hybrid hasn't tested any other charge. The valence-band top is the perfect cell's highest level, moved by r²SCAN's step from its k-point to the true top, and the gap of 0.9 eV is HSE06's by our DFT code. These values leave out spin–orbit coupling, which narrows the ground state's gap by 0.14 eV.", "As the Fermi level rises through the gap, the defect's charge goes from +1 to 0. (+1/0) is shallow: no deeper state of its electron was found, and a hydrogen-like model with a calculated band mass of 0.078 free-electron masses binds it by under 0.01 eV. No negative state was found to be stable in the gap (though the crossing (+1/−1) lies only 0.34 eV inside the conduction band).", "Counting from the valence-band top, the study from r²SCAN+rVV10's energies, in the same gap, has (+1/0) shallow, under 0.01 eV from the conduction-band bottom by a hydrogen-like model.", "At a charge of +1, it has 4 Sb at 2.85 Å, where Cd had 4 Sb at 2.80 Å."], "on_the_method": {"known_error": "Twenty donors' levels were 0.13 eV from measured ones on average, but the eight deeper than 0.1 eV were 0.3 off and the worst 1.2."}}, "run_times": {"this_property": ["Our DFT code, r²SCAN single point, 2 runs (8 atoms): 6 s (36 k-points) and 9 s (200 k-points) on 4 vCPUs (AMD EPYC).", "Our DFT code, r²SCAN single point with band energies, 2 runs (8 atoms, 5×5×5 k-mesh): 9 s (bands at 3 k-points) and 19 s (bands at 61 k-points) on 4 vCPUs (AMD EPYC).", "Our DFT code, HSE06 single point with band energies (8 atoms, 75 k-points, bands at 2 k-points): 62 s on 16 vCPUs (AMD EPYC).", "Our DFT code, r²SCAN single point with band energies (8 atoms, 75 k-points, bands at 4 k-points): 15 s on 4 vCPUs (Intel Xeon).", "Our DFT code, r²SCAN DFPT Γ-point phonons, permittivity and Born charges with their ground state (8 atoms, 200 k-points, further k-points of its own for the field's response): 1.9 min on 16 vCPUs (Intel Xeon).", "pydefect, finite-size charge corrections, 21 runs: 2 to 3 s each on 4 vCPUs (AMD EPYC), summing to 51 s.", "Its runs, timed or not, include those on the perfect crystal, and the semilocal search for the defect's structures."]}}